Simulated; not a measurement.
{"formula": "Sc2SnSe4", "space_group": "Cmcm", "property": "Bader charges", "method": {"name": "r²SCAN, with Bader's analysis of the density", "program": "our DFT code", "known_error": "In our tests on over 100 crystals, our DFT code's and VASP's mean charges of an element differed by 0.01 e in the median, and by about 0.3 e at most, in perchlorates, where our DFT code's match a calculation with all the electrons."}, "notes": ["Sites are numbered by element in the order of the structure's list, and are given only where an element's atoms differ by 0.05 e or more.", "A Bader charge is not an oxidation state: in a salt it's usually smaller, and in an alloy it also counts how the atoms share the space.", "Our own script averages the atoms' charges, and gives any maximum of the density on a bond between two like atoms of a non-metal or metalloid to those atoms.", "The values leave out spin–orbit coupling."], "caution": "The crystal's structure or ground state is in some doubt; see the notes after the results.", "values": {"mean_charges_e": {"Sc": 1.8, "Sn": 1.03, "Se": -1.16}, "charges_of_unlike_sites_e": {"Se1": -1.28, "Se2": -1.06, "Se3": -1.15}, "mean_basin_volumes_Å3": {"Sc": 10.9, "Sn": 23.4, "Se": 31.5}}, "structure": {"cell": {"a": 3.917, "b": 12.971, "c": 13.495}, "sites": [["Sc", "8f", 0, 0.3608, 0.0617], ["Sn", "4c", 0, 0.0912, 0.25], ["Se", "4a", 0, 0, 0], ["Se", "4c", 0, 0.4387, 0.25], ["Se", "8f", 0, 0.2678, 0.6141]], "relaxed_in": "r²SCAN", "starting_structure": "a calculated one from the Alexandria database"}, "ground_state": {"method": "r²SCAN", "program": "our DFT code", "energy_above_hull_meV_per_atom": 44, "magnetic_order": "none"}, "notes_on_the_results": {"notes": ["The remaining notes are on the crystal's structure and ground state.", "Another structure of this formula, one built by analogy in space group Pnma, lies 6 meV per atom below the crystal.", "At its size, the gap in r²SCAN is typically 20 to 40% too narrow, by our tests, and can be under half the real one."]}, "run_times": {"this_property": ["Our DFT code, r²SCAN single point with Bader charges (14 atoms, 180 k-points): 45 s on 4 vCPUs (AMD EPYC)."]}}